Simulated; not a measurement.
{"formula": "RbBa4Sb3O", "space_group": "I4/mcm", "property": "electronic permittivity and Born charges", "method": {"name": "HSE06 perturbation theory, with the ions held, on the structure from r²SCAN+rVV10", "program": "dft", "known_error": "In our tests of HSE06 on 19 crystals without moments, the electronic permittivity was typically 2% from the measured one, and at worst 35% too low."}, "notes": ["The indices and the reflectance, at normal incidence, hold well below the gap and above the vibrations, and the polarisability is by Clausius and Mossotti's relation. A single permittivity is a mean over directions, and the single index and the reflectance follow from the mean electronic permittivity. The principal indices are listed lowest first, and the birefringence is their spread.", "Tensors have x along a and y in the plane of a and b, and a Born tensor is that of the atom at its site's listed position, with a row for each direction of the field. An element's sites are numbered in the structure's order.", "The structure's stability wasn't tested in HSE06.", "The values leave out spin–orbit coupling.", "The remaining notes are on the crystal's structure and ground state.", "Without spin–orbit coupling, a narrow gap in r²SCAN+rVV10 of a compound of Sb, Te, Hg or Tl can be too wide as well as too narrow."], "caution": "Some of these results are doubtful; see the notes after them.", "values": {"electronic_permittivity": 6.73, "refractive_index": 2.59, "principal_refractive_indices": [2.57, 2.606, 2.606], "birefringence": 0.036, "reflectance_below_the_gap": 0.197, "electronic_polarisability_Å3_per_formula_unit": 51.7, "electronic_permittivity_tensor": [[6.79, 0, 0], [0, 6.79, 0], [0, 0, 6.6]], "born_charges_e": [{"site": "Rb", "mean": 1.03, "tensor": [[1.01, -0.26, 0], [0.26, 1.01, 0], [0, 0, 1.08]]}, {"site": "Ba", "mean": 2.43, "tensor": [[2.35, 0.35, -0.27], [0.35, 2.35, -0.27], [-0.1, -0.1, 2.59]]}, {"site": "Sb1", "mean": -3.06, "tensor": [[-3.21, 0, 0], [0, -3.21, 0], [0, 0, -2.74]]}, {"site": "Sb2", "mean": -2.23, "tensor": [[-2.14, 0.05, 0], [0.05, -2.14, 0], [0, 0, -2.42]]}, {"site": "O", "mean": -3.22, "tensor": [[-2.9, 0, 0], [0, -2.9, 0], [0, 0, -3.87]]}]}, "structure": {"cell": {"a": 8.954, "c": 16.461}, "sites": [["Rb", "4c", 0, 0, 0], ["Ba", "16l", 0.1577, 0.6577, 0.1549], ["Sb", "4a", 0, 0, 0.25], ["Sb", "8h", 0.3863, 0.8863, 0], ["O", "4b", 0, 0.5, 0.25]], "relaxed_in": "r²SCAN+rVV10", "starting_structure": "a calculated one from the Materials Project"}, "ground_state": {"method": "r²SCAN+rVV10", "program": "dft", "energy_above_hull_meV_per_atom": 0, "magnetic_order": "none"}, "notes_on_the_results": {"notes": ["Those differ slightly, which adds to the error of any difference between the runs, and can by itself fail a check.", "The field's k-mesh was a little too coarse. So HSE06's response is corrected by two thirds of the change that r²SCAN shows from that mesh to a converged one, since HSE06's electronic permittivity changed by about that share in our tests. Uncorrected, the mean electronic permittivity is 6.60.", "Where the gap without exact exchange is narrow or closed, as it is here, HSE06's electronic permittivity can be far off."]}, "run_times": {"this_property": ["HSE06 single point (18 atoms, 16 k-points): 24 s on 16 vCPUs (AMD EPYC).", "HSE06 DFPT permittivity and Born charges with their ground state (18 atoms, 16 k-points): 12 min on 32 vCPUs (AMD EPYC).", "r²SCAN DFPT permittivity and Born charges with their ground state (18 atoms, 16 k-points): 3.9 min on 16 vCPUs (Intel Xeon).", "r²SCAN DFPT permittivity and Born charges with their ground state (18 atoms, 32 k-points, further k-points of its own for the field's response): 28 s on 16 vCPUs (AMD EPYC).", "Together these used 7.5 vCPU-hours."]}}